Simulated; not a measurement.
{"formula": "CsXeF7", "space_group": "P2_13", "property": "band gap", "method": {"name": "HSE06, without phonons or spin–orbit coupling, but for the values that name the coupling", "program": "dft", "known_error": "In our tests on ten ionic halides to which it gave 4 to 6 eV, HSE06 was 1.1 to 2.6 eV narrower than the measured band gap."}, "notes": ["HSE06's band edges were sought on its k-mesh, at points where the ground state's bands lie at or near their edges, and where its own levels pointed to a narrower gap. So a place that symmetry doesn't fix is usually taken from those bands, and is only rough.", "The change that spin–orbit coupling makes to the gap is from HSE06 made self-consistent with it.", "HSE06's band edges weren't searched for again with the coupling, so its gap with that may really be narrower.", "Coordinates of k are in the reciprocal axes of the conventional cell."], "caution": "The crystal's structure or ground state is in some doubt; see the notes after the results.", "values": {"band_gap_eV": 4.88, "gap_type": "indirect, but nearly direct", "valence_top_at": "X", "conduction_bottom_at": "near k = (0.4, 0.33, 0.33)", "least_direct_gap_eV": 4.9, "least_direct_gap_at": "near k = (0.3, 0.3, 0.2)", "band_gap_with_spin_orbit_eV": 4.33, "gap_type_with_spin_orbit": "direct, or nearly so", "least_direct_gap_with_spin_orbit_eV": 4.33}, "structure": {"cell": {"a": 8.523}, "sites": [["Cs", "4a", 0.1008, 0.1008, 0.1008], ["Xe", "4a", 0.4024, 0.4024, 0.4024], ["F", "4a", 0.5432, 0.5432, 0.5432], ["F", "12b", 0.0868, 0.8208, 0.8464], ["F", "12b", 0.1082, 0.6986, 0.113]], "relaxed_in": "r²SCAN", "starting_structure": "a calculated one from the Materials Project"}, "ground_state": {"method": "r²SCAN", "program": "dft", "energy_above_hull_meV_per_atom": 0, "band_gap_eV": 4.02, "band_gap_with_spin_orbit_eV": 3.52, "magnetic_order": "none"}, "notes_on_the_results": {"notes": ["The remaining notes are on the crystal's structure and ground state.", "The ground state's band edges weren't searched for again with spin–orbit coupling, so its gap with that may be too wide."]}, "run_times": {"this_property": ["HSE06 single point with band energies, 2 runs (36 atoms): 58 s (2×2×2 k-mesh, bands at 3 k-points) and 2.6 min (3×3×3 k-mesh, bands at 5 k-points) on 16 vCPUs (AMD EPYC).", "HSE06+SOC single point with band energies (36 atoms, 2×2×2 k-mesh, bands at 3 k-points): 5.3 min on 32 vCPUs (AMD EPYC).", "Together these used 3.8 vCPU-hours."]}}